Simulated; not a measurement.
{"formula": "Y4Ga12Ge", "space_group": "Im-3m", "property": "electric field gradients and quadrupole couplings", "method": {"name": "r²SCAN", "program": "dft", "known_error": "In our tests on 74 crystals, 83 quadrupole couplings of various elements lay typically 10% from the measured ones, and within 25% four times in five, though small ones can be far off."}, "notes": ["The gradients are for atoms at rest. Vzz is the tensor's principal value of largest size. A coupling is the size of eQVzz/h, for the isotope's tabulated quadrupole moment Q (Stone, IAEA, INDC(NDS)-0833, 2021). A site's number counts its element's sites in the structure's order."], "caution": "Some of these results are doubtful; see the notes after them.", "values": {"sites": {"Y": {"Vzz_1e21_V_per_m2": 5.44, "asymmetry": 0.0}, "Ga1": {"Vzz_1e21_V_per_m2": 4.4, "asymmetry": 0.0, "Vzz_axis": "along ⟨100⟩", "isotope": "69Ga", "quadrupole_coupling_size_MHz": 18.2, "highest_NQR_line_MHz": 9.1}, "Ga2": {"Vzz_1e21_V_per_m2": 4.85, "asymmetry": 0.0, "Vzz_axis": "along ⟨100⟩ (towards a neighbouring Ge)", "isotope": "69Ga", "quadrupole_coupling_size_MHz": 20.1, "highest_NQR_line_MHz": 10.0}, "Ge": {"Vzz_1e21_V_per_m2": 0.0}}}, "structure": {"cell": {"a": 8.709}, "sites": [["Y", "8c", 0.25, 0.25, 0.25], ["Ga", "12d", 0.25, 0, 0.5], ["Ga", "12e", 0.3124, 0, 0], ["Ge", "2a", 0, 0, 0]], "relaxed_in": "r²SCAN", "starting_structure": "a calculated one from the Alexandria database"}, "ground_state": {"method": "r²SCAN", "program": "dft", "energy_above_hull_meV_per_atom": 80, "magnetic_order": "none"}, "notes_on_the_results": {"notes": ["At Ga2, a coarser mesh of k-points changes the gradient by 6%.", "By Löwdin's projections, Ga1's p orbital along the axis of Vzz holds 0.60 electrons, and the two across it 0.74 each on average; Ga2's p orbital along the axis of Vzz holds 0.62 electrons, and the two across it 0.74 each on average. These counts move charge from anions to cations, so they compare only between sites with like neighbours, and to about 0.03 electron. In our tests an imbalance of under 0.2 electron followed the gradient poorly.", "At Y, a coarser mesh of k-points may change the gradient by up to a quarter, or by 0.04 × 10²¹ V/m² where it is small."]}, "run_times": {"this_property": ["r²SCAN single point with electric field gradients (17 atoms, 9×9×9 k-mesh): 8 s on 16 vCPUs (AMD EPYC).", "r²SCAN single point with electric field gradients (17 atoms, 7×7×7 k-mesh): 29 s on 4 vCPUs (Intel Xeon).", "r²SCAN single point (17 atoms, 7×7×7 k-mesh): 39 s on 4 vCPUs (Intel Xeon).", "Together these used 6.7 vCPU-minutes."]}}